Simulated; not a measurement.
{"formula": "Ba2Sr5Ca2", "space_group": "C2/m", "property": "magnetic moments under pressure", "method": {"name": "r²SCAN, from cells of slightly less and more volume with the shape and atoms relaxed, at 0 K", "program": "dft", "known_error": "In our tests of r²SCAN on three strongly magnetic metals, the net moment's fall with pressure was within 12% of the measured one in two of them, but three times too small in YFe₂, and in 29 crystals whose d ln m/d ln V was 1 or more, another meta-GGA found no magnetic order in half, and typically differed by a factor of two in the rest."}, "caution": "Some of these results are doubtful; see the notes after them.", "structure": {"cell": {"a": 20.107, "b": 4.174, "c": 12.422, "beta": 102.39}, "sites": [["Ba", "4i", 0.4949, 0, 0.3162], ["Sr", "2a", 0, 0, 0], ["Sr", "4i", 0.1677, 0, 0.5552], ["Sr", "4i", 0.1763, 0, 0.2221], ["Ca", "4i", 0.1768, 0, 0.8921]], "relaxed_in": "r²SCAN", "starting_structure": "a calculated one from the Alexandria database"}, "values": {"log_moment_slope_with_log_volume": 0.44, "hydrostatic_bulk_modulus_GPa": 11.0}, "ground_state": {"method": "r²SCAN", "program": "dft", "energy_above_hull_meV_per_atom": 61, "magnetic_order": "antiferromagnetic"}, "notes_on_the_results": {"notes": ["With 2% less and more volume (steps of 0.02 in ln V), and the shape and atoms relaxed, in the same magnetic order, the pressure changes by +0.23 and −0.21 GPa, which is a bulk modulus of 11.0 GPa. Each 1% of volume changes a by 0.24%, b by 0.41% and c by 0.36%, and the angles too.", "The integral of the spin density's size, which is 0.55 μB per atom, changes by −1.02% when squeezed and by +0.75% when stretched, so d ln m/d ln V is 0.44.", "Its elastic constants didn't settle whether the structure is mechanically stable, and these results are for it with its symmetry kept.", "The remaining notes are on the crystal's structure and ground state.", "Only some starts reach its moments, and DFT often gives such a metal moments that the real one lacks, so this one's may not be real."]}, "run_times": {"this_property": ["r²SCAN relaxation in a fixed cell, 7 runs (18 atoms, 96 k-points, spin-polarised): from 2.2 min to 8.8 min (both of those: 3 steps) on 16 vCPUs, summing to 38 min."]}}